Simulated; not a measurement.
{"material": "amorphous SiO₂/largely crystalline HfO₂ with an oxide layer of 75% Ba and 25% Sr", "family": "dipole layers between amorphous silica and largely crystalline hafnia", "design": {"dopant": "Sr", "codopant": "Ba", "share": 75}, "added_cations_1e14_per_cm2": {"Ba": 5.44, "Sr": 1.81}, "method": "Learned potentials made this structure. NEP89 quenched the two films, and PET-MAD relaxed them, and then, with every mass set to 25 u, melted the middle of the stack at 5000 K, held it at 3200 K for 4.5 ps, cooled it to 1400 K in 9 ps and then to 100 K, and relaxed it. r²SCAN at 500 eV (PAW, Γ point, dipole correction) then relaxed it for up to 12 steps, towards 0.12 eV/Å. Atoms tagged 0 stayed where the potentials put them, and those tagged 2 moved as one body. The undoped stacks' and crystalline oxides' values were calculated beforehand in the DFT code, with the same PAW files. A threshold shift is the vacuum step of a blank, which is the same stack with a layer of HfO₂, less this stack's.", "check_against_measurements": "This method missed its check: for six elements, differences between mean shifts were 0.32 V off, where 0.25 was allowed and predicting no change gives 0.44. That supports a large change's direction, and not its size. The other quantities are unchecked. No measured shift was compared for Ba. Measured with Sr alone, in other stacks: the most negative of five caps of unknown dose (Kirsch et al., Applied Physics Letters, 2008), whose shifts were 0.25 to 0.6 V in size (Sivasubramani et al., VLSI Symposium 2007).", "limits": "There is no silicon channel, gate metal or fixed charge, and the layer was put at the interface by hand. The potentials have no explicit long-range electrostatics. PET-MAD's energies favour large dipoles more than r²SCAN's do, so it probably exaggerates differences between layers. The slab's free faces can set its gap. The melt's height is fixed by an assumed volume for each oxide, which the added thickness mostly repeats.", "note": "This is one small glass. Its step scatters from glass to glass by 0.6 to 1.2 V, depending on the layer, so only the mean of many is a prediction. A state's shares are as the DFT code divides it among the atoms, and another division would give other shares.", "zero_of_the_shifts": "The blank only adds HfO₂ to HfO₂, which should shift nothing, yet its vacuum step lies 0.26 ± 0.05 V from that of the stack with no layer, for an unknown cause. So the zero of these shifts is unsure by about that much, and those from the blank were mostly more negative than the measured ones.", "threshold_shift_of_all_cells_V": {"mean": -1.369, "standard_error": 0.078, "cells": 128, "mean_from_the_stack_with_no_layer": -1.104}, "r2SCAN": {"vacuum_step_hafnia_less_silica_eV": -1.77, "slab_gap_eV": 2.908, "highest_filled_state_shares": {"O": 0.95, "Si": 0.04, "Hf": 0.0, "Ba": 0.0, "Sr": 0.01}, "lowest_empty_state_shares": {"O": 0.45, "Si": 0.0, "Hf": 0.52, "Ba": 0.02, "Sr": 0.0}, "threshold_shift_V": -0.021, "largest_force_left_eV_per_angstrom": 0.088, "dopants": {"Ba": {"effective_coordination_number": 6.1, "oxygen_bond_angstrom": 2.747, "share_of_its_oxygens_on_Si": 0.69, "share_of_its_oxygens_on_Hf": 0.41}, "Sr": {"effective_coordination_number": 4.92, "oxygen_bond_angstrom": 2.534, "share_of_its_oxygens_on_Si": 1.0, "share_of_its_oxygens_on_Hf": 0.09}}, "Si_O_Si_bridges": 41, "oxygens_on_one_Si": 14, "O_O_bonds": 0}, "structure_from_the_learned_potentials": {"cell_angstrom": [10.5, 10.5, 30.0], "elements": "O O Si O Si O Si O O O O Si O Si O O Si O O O O O O Si O O O O Si O O O Si Si Si O O Si O O Si O Si O O Si Si O O Si O Si Si O Si Si O O O O O O O O O O O Si O O Si Si Hf O O Hf O Hf Hf O O O O O O Hf O Hf O O O O O Hf Hf O Hf Hf O O Hf Hf O O Hf Hf Hf O O Hf O Hf O O O O O O Hf Hf O O O Hf O Hf O O O O O O O O O O O O Hf O O O Hf Hf O O Ba Ba Sr Ba Ba Sr Ba Ba O O O O O O", "tags": "1110001100010010101011111100111101111010010011000101000010111001101101012222221122122222112122221221112112112121112222121212112111211111211211211111111111111111", "positions_angstrom": [[7.113, 3.367, 11.045], [5.013, 4.61, 9.939], [1.496, 8.146, 11.35], [10.055, 2.446, 9.256], [4.059, 4.326, 6.306], [10.076, 6.903, 8.097], [4.278, 9.444, 13.904], [5.012, 0.392, 14.322], [9.13, 8.247, 6.219], [6.52, 6.773, 8.06], [8.006, 0.011, 6.151], [4.448, 9.158, 10.923], [5.602, 4.932, 6.24], [1.937, 6.441, 5.998], [0.955, 7.337, 10.035], [5.473, 0.71, 6.888], [8.709, 8.976, 13.874], [7.048, 4.171, 8.292], [6.214, 6.363, 12.046], [9.766, 10.467, 8.004], [9.063, 0.357, 10.502], [5.382, 8.339, 9.925], [4.108, 0.245, 10.526], [4.011, 1.539, 9.54], [8.865, 5.662, 11.597], [8.193, 7.746, 12.937], [3.003, 5.303, 5.46], [2.064, 6.485, 7.623], [6.632, 0.738, 14.404], [9.132, 2.998, 12.841], [2.374, 5.161, 10.154], [9.627, 8.291, 14.976], [3.913, 1.186, 6.732], [7.697, 6.774, 11.677], [6.272, 3.576, 9.657], [4.998, 9.141, 12.444], [4.488, 8.338, 15.032], [9.46, 9.825, 6.514], [7.397, 9.798, 14.394], [7.665, 1.368, 8.345], [1.809, 9.397, 6.255], [7.868, 7.639, 10.242], [6.841, 5.403, 7.237], [6.835, 9.361, 8.264], [6.821, 1.402, 15.838], [0.109, 2.496, 13.245], [6.793, 7.977, 9.119], [0.389, 10.054, 5.73], [3.007, 0.001, 6.022], [7.486, 3.157, 12.675], [3.948, 2.685, 6.013], [3.466, 4.31, 9.427], [1.074, 7.456, 8.458], [0.328, 6.162, 5.693], [9.141, 1.09, 9.02], [9.542, 6.713, 6.571], [0.838, 9.598, 11.161], [3.537, 4.511, 7.786], [5.482, 2.176, 9.288], [7.082, 4.216, 13.782], [1.173, 3.676, 13.226], [3.166, 1.264, 8.178], [1.465, 8.93, 7.818], [0.562, 1.41, 12.106], [3.077, 8.317, 10.974], [2.218, 7.992, 5.493], [6.897, 1.664, 13.08], [1.253, 1.718, 15.979], [8.254, 5.712, 6.457], [3.193, 2.786, 10.183], [6.946, 0.243, 7.394], [10.18, 0.094, 11.631], [9.874, 8.914, 24.103], [2.87, 2.416, 22.534], [8.119, 4.82, 24.53], [8.122, 1.006, 23.015], [9.868, 2.419, 22.531], [4.621, 1.006, 23.018], [4.78, 5.235, 19.138], [9.579, 4.224, 19.241], [2.87, 7.664, 22.518], [1.122, 10.058, 24.535], [4.618, 8.902, 20.094], [8.125, 10.063, 24.536], [9.872, 5.137, 22.715], [6.372, 8.915, 24.107], [6.37, 10.391, 22.726], [1.123, 6.252, 22.998], [2.772, 2.129, 15.475], [6.742, 4.121, 19.421], [4.618, 10.062, 24.54], [2.936, 6.176, 19.13], [9.877, 7.665, 22.515], [2.872, 3.67, 24.116], [6.371, 3.673, 24.111], [8.119, 2.377, 24.487], [0.949, 5.428, 18.941], [9.87, 3.671, 24.113], [9.873, 10.391, 22.719], [4.744, 6.419, 20.919], [2.913, 2.276, 20.412], [8.082, 5.595, 18.795], [4.623, 2.375, 24.491], [4.427, 3.612, 20.249], [6.228, 7.858, 20.469], [1.122, 1.005, 23.013], [10.151, 2.688, 20.403], [0.974, 6.528, 20.769], [1.122, 7.616, 24.474], [9.872, 7.96, 20.373], [1.122, 4.814, 24.531], [2.697, 4.226, 16.197], [7.946, 5.291, 16.898], [2.392, 8.871, 18.39], [6.372, 5.138, 22.71], [8.124, 7.622, 24.469], [6.367, 2.417, 22.531], [2.873, 5.135, 22.717], [2.85, 7.924, 20.214], [8.122, 6.255, 22.996], [3.493, 5.162, 14.739], [4.623, 4.819, 24.532], [6.253, 6.709, 18.763], [2.871, 8.913, 24.106], [1.094, 1.24, 20.861], [8.308, 0.222, 19.344], [1.117, 2.372, 24.488], [1.438, 3.707, 20.035], [9.792, 9.417, 18.821], [8.18, 1.582, 20.869], [6.374, 7.668, 22.517], [9.862, 6.74, 18.75], [2.749, 1.224, 18.783], [9.483, 10.066, 12.963], [1.148, 9.072, 20.568], [6.615, 1.131, 18.816], [4.625, 7.621, 24.469], [7.873, 9.149, 20.471], [6.193, 2.413, 20.381], [2.872, 10.389, 22.722], [8.137, 6.574, 20.804], [4.642, 1.212, 20.931], [4.622, 6.254, 22.996], [1.181, 10.379, 18.864], [0.886, 3.062, 16.8], [1.442, 5.604, 16.998], [8.658, 2.912, 16.567], [3.771, 5.902, 12.27], [3.028, 1.642, 12.978], [1.616, 8.302, 15.657], [4.573, 0.425, 17.11], [10.434, 4.555, 10.136], [9.977, 5.832, 13.849], [6.036, 6.12, 15.133], [2.746, 9.895, 13.742], [0.156, 1.712, 14.706], [1.311, 7.29, 12.67], [9.862, 1.464, 18.861], [4.237, 4.343, 17.432], [1.145, 0.302, 16.753]]}, "structure_after_r2SCAN": {"cell_angstrom": [10.5, 10.5, 30.0], "elements": "O O Si O Si O Si O O O O Si O Si O O Si O O O O O O Si O O O O Si O O O Si Si Si O O Si O O Si O Si O O Si Si O O Si O Si Si O Si Si O O O O O O O O O O O Si O O Si Si Hf O O Hf O Hf Hf O O O O O O Hf O Hf O O O O O Hf Hf O Hf Hf O O Hf Hf O O Hf Hf Hf O O Hf O Hf O O O O O O Hf Hf O O O Hf O Hf O O O O O O O O O O O O Hf O O O Hf Hf O O Ba Ba Sr Ba Ba Sr Ba Ba O O O O O O", "tags": "1110001100010010101011111100111101111010010011000101000010111001101101012222221122122222112122221221112112112121112222121212112111211111211211211111111111111111", "positions_angstrom": [[7.052, 3.5, 11.024], [5.009, 4.696, 9.918], [1.521, 8.354, 11.244], [10.055, 2.446, 9.256], [4.059, 4.326, 6.306], [10.076, 6.903, 8.097], [4.293, 9.873, 13.837], [5.188, 0.758, 14.125], [9.13, 8.247, 6.219], [6.52, 6.773, 8.06], [8.006, 0.011, 6.151], [4.492, 9.295, 10.896], [5.602, 4.932, 6.24], [1.937, 6.441, 5.998], [0.978, 7.392, 10.044], [5.473, 0.71, 6.888], [8.831, 9.178, 13.764], [7.048, 4.171, 8.292], [6.444, 6.525, 12.086], [9.766, 10.467, 8.004], [9.003, 0.42, 10.524], [5.434, 8.349, 10.005], [4.272, 0.378, 10.516], [4.034, 1.612, 9.498], [9.054, 5.788, 11.582], [8.484, 7.976, 12.738], [3.003, 5.303, 5.46], [2.064, 6.485, 7.623], [6.832, 0.871, 14.292], [9.259, 3.269, 12.405], [2.4, 5.247, 10.099], [9.648, 8.52, 14.946], [3.913, 1.186, 6.732], [7.916, 6.901, 11.613], [6.255, 3.652, 9.628], [4.933, 9.208, 12.456], [4.416, 8.904, 15.093], [9.46, 9.825, 6.514], [7.397, 9.848, 14.166], [7.665, 1.368, 8.345], [1.809, 9.397, 6.255], [7.963, 7.665, 10.138], [6.841, 5.403, 7.237], [6.835, 9.361, 8.264], [7.149, 1.43, 15.756], [0.228, 2.814, 12.837], [6.793, 7.977, 9.119], [0.389, 10.054, 5.73], [3.007, 0.001, 6.022], [7.631, 3.32, 12.568], [3.948, 2.685, 6.013], [3.468, 4.361, 9.405], [1.074, 7.456, 8.458], [0.328, 6.162, 5.693], [9.141, 1.09, 9.02], [9.542, 6.713, 6.571], [0.788, 9.742, 10.991], [3.537, 4.511, 7.786], [5.474, 2.278, 9.214], [7.272, 4.302, 13.772], [1.282, 3.984, 12.658], [3.166, 1.264, 8.178], [1.465, 8.93, 7.818], [0.668, 1.59, 11.866], [3.07, 8.567, 10.763], [2.218, 7.992, 5.493], [7.246, 1.785, 13.016], [1.309, 2.485, 15.612], [8.254, 5.712, 6.457], [3.21, 2.847, 10.159], [6.946, 0.243, 7.394], [10.227, 0.279, 11.564], [10.024, 10.002, 23.604], [3.02, 3.505, 22.035], [8.269, 5.909, 24.031], [8.273, 2.094, 22.516], [10.018, 3.507, 22.032], [4.771, 2.094, 22.519], [4.947, 6.286, 18.636], [9.724, 5.287, 18.859], [3.02, 8.752, 22.019], [1.272, 11.146, 24.036], [4.814, 9.941, 19.517], [8.275, 11.151, 24.037], [10.022, 6.225, 22.216], [6.523, 10.003, 23.608], [6.521, 11.479, 22.227], [1.274, 7.34, 22.499], [2.869, 2.811, 15.193], [6.891, 5.218, 18.994], [4.769, 11.15, 24.042], [3.092, 7.219, 18.633], [10.027, 8.753, 22.016], [3.022, 4.758, 23.617], [6.521, 4.761, 23.612], [8.27, 3.465, 23.988], [1.105, 6.433, 18.494], [10.02, 4.759, 23.614], [10.023, 11.479, 22.22], [4.881, 7.503, 20.421], [3.079, 3.324, 19.907], [8.256, 6.595, 18.231], [4.773, 3.463, 23.992], [4.565, 4.681, 19.764], [6.415, 8.879, 19.956], [1.272, 2.094, 22.514], [10.278, 3.706, 19.904], [1.14, 7.564, 20.296], [1.272, 8.704, 23.975], [10.013, 8.98, 19.875], [1.272, 5.903, 24.032], [2.86, 4.893, 15.89], [8.1, 6.053, 16.41], [2.557, 9.903, 18.004], [6.522, 6.226, 22.211], [8.275, 8.71, 23.97], [6.517, 3.505, 22.032], [3.024, 6.223, 22.218], [3.024, 8.936, 19.752], [8.273, 7.343, 22.497], [3.564, 5.591, 14.31], [4.773, 5.907, 24.033], [6.446, 7.744, 18.234], [3.022, 10.001, 23.607], [1.255, 2.281, 20.377], [8.406, 1.273, 18.786], [1.268, 3.46, 23.989], [1.59, 4.71, 19.506], [9.939, 10.442, 18.405], [8.327, 2.601, 20.36], [6.524, 8.756, 22.018], [10.036, 7.766, 18.23], [2.879, 2.265, 18.288], [9.673, 10.341, 13.009], [1.298, 10.086, 20.152], [6.731, 2.269, 18.331], [4.776, 8.71, 23.97], [7.964, 10.23, 19.938], [6.338, 3.498, 19.888], [3.022, 11.478, 22.223], [8.293, 7.648, 20.306], [4.792, 2.272, 20.436], [4.772, 7.342, 22.498], [1.297, 11.416, 18.515], [0.872, 3.923, 16.21], [1.63, 6.384, 16.572], [8.515, 3.58, 16.007], [3.904, 6.248, 11.948], [3.199, 2.18, 12.791], [1.571, 9.058, 15.477], [4.678, 0.808, 17.012], [10.505, 4.555, 10.134], [10.3, 6.124, 13.83], [6.149, 6.764, 14.727], [2.83, 10.459, 13.566], [0.241, 2.252, 14.368], [1.466, 7.651, 12.659], [10.0, 2.481, 18.378], [4.472, 5.312, 16.988], [1.165, 1.129, 16.461]]}, "run_times": ["melt and quench of 2 cells with the learned potential PET-MAD, 64 runs (160 atoms): 3,698 to 8,943 s each on 4 vCPUs (AMD EPYC, Intel Xeon).", "r²SCAN relaxation, 128 runs (160 atoms): 133 to 767 s each on 16 vCPUs (AMD EPYC, Intel Xeon).", "HSE06 single point, 4 runs (160 atoms): 456 to 1,087 s each on 16 vCPUs (AMD EPYC, Intel Xeon)."]}